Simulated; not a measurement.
{"formula": "Ag3HfF8", "space_group": "Pm-3m", "property": "plasma frequency and Fermi velocity", "method": {"name": "r²SCAN", "program": "The DFT code and BoltzTraP2 26.3.1", "known_error": "In our tests on 28 metals, its plasma frequencies missed the measured ones by 13% in the median and were mostly too high, most of all in the magnets Fe and FeSn, at 1.7 and 2.6 times the measured."}, "notes": ["BoltzTraP2 interpolated the bands from 140 irreducible k-points. The sums over the Fermi surface are at 300 K, without spin–orbit coupling. The plasma frequency is Drude's, unscreened. All electrons are taken to have one mean free path λ, which isn't calculated. Correlations that make electrons heavier are left out.", "These are the figures of the magnetic order that is given, and can change much with that order.", "The remaining notes are on the crystal's structure and ground state.", "Without a U, r²SCAN can turn an insulating oxide or halide with moments into a metal.", "r²SCAN can give a metal moments that are too large, or that the real one lacks, and can choose the wrong order."], "caution": "The crystal's structure or ground state is in some doubt; see the notes after the results.", "values": {"plasma_frequency_eV": 0.88, "rms_fermi_velocity_1e5_m_per_s": 0.78, "resistivity_times_mean_free_path_1e-16_ohm_m2": 52.6, "spin_polarisation_of_current_percent": -100}, "structure": {"cell": {"a": 5.439}, "sites": [["Ag", "3c", 0, 0.5, 0.5], ["Hf", "1a", 0, 0, 0], ["F", "8g", 0.2258, 0.2258, 0.2258]], "relaxed_in": "r²SCAN", "starting_structure": "a calculated one from the Alexandria database"}, "ground_state": {"method": "r²SCAN", "program": "dft", "energy_above_hull_meV_per_atom": 63, "magnetic_order": "ferromagnetic"}, "notes_on_the_results": {"notes": ["The mean plasma frequency is 0.01 eV for the majority spin and 0.88 eV for the minority spin, which add in squares. In these sums the two spins have 0.00 and 0.66 states per eV and atom. With one relaxation time, the current's spin polarisation is 100%, in favour of the minority spin.", "The remaining notes are on the crystal's structure and ground state.", "The Ag ions lie on a symmetry axis and, by a rough count from the net moment, may have their d level partly filled. Uniform strains that split it led to no clearly lower state, but no run started from a Jahn–Teller distortion that alternates from ion to ion. So r²SCAN could have missed a gap that needs such a distortion, or an order of the orbitals or charges.", "The ground state's Fermi level lies about 0.1 eV below a gap of about 3.1 eV, with 1 hole between them for every 12 atoms."]}, "run_times": {"this_property": ["r²SCAN single point with band energies, 5 runs (12 atoms, 9×9×9 k-mesh, spin-polarised): from 8 s (bands at 28 k-points) to 25 s (bands at 320 k-points) on 16 vCPUs (AMD EPYC), summing to 79 s.", "BoltzTraP2, band interpolation and Boltzmann transport, 3 runs (12 atoms, 13 bands): from 4 s (60 irreducible k-points) to 6 s (140 irreducible k-points) on 4 vCPUs, summing to 16 s.", "Together these used 22 vCPU-minutes."]}}